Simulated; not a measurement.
{"formula": "Ca3SiO", "space_group": "Imma", "property": "thermal expansion", "method": {"name": "harmonic phonons by finite displacements in r²SCAN", "program": "Our DFT code for the forces and phonopy 4.13 for the interpolation, with our own scripts for the force constants and sums", "known_error": "In our tests of r²SCAN, 11 of 136 crystals with a measured structure had an imaginary mode, and in 7 crystals whose lowest mode was at 20i to 73i cm⁻¹, VASP's lay within 9 cm⁻¹ of it."}, "notes": ["Wavevectors q are in the reciprocal axes of the conventional cell. After ≡ comes the shortest equivalent one.", "The remaining notes are on the crystal's structure and ground state.", "A measured crystal that otherwise matches it is reported with a distortion to a lower symmetry, which the calculated one lacks."], "caution": "The crystal's structure or ground state is in some doubt; see the notes after the results.", "structure": {"cell": {"a": 6.636, "b": 9.387, "c": 6.659}, "sites": [["Ca", "4e", 0, 0.25, 0.0361], ["Ca", "8g", 0.25, 0.5184, 0.25], ["Si", "4e", 0, 0.25, 0.501], ["O", "4a", 0, 0, 0]], "relaxed_in": "r²SCAN", "starting_structure": "a calculated one from the Materials Project"}, "values": {"mean_linear_expansion_at_300_K_1e-6_per_K": null}, "ground_state": {"method": "r²SCAN", "program": "our DFT code", "energy_above_hull_meV_per_atom": 0, "magnetic_order": "none"}, "notes_on_the_results": {"notes": ["No expansion was calculated, since the quasi-harmonic approximation needs every phonon to be real.", "There are imaginary modes at 1 of the 5 wavevectors that were calculated. The lowest calculated mode is 15i cm⁻¹ at the zone-boundary point q = (0, 0, 1) ≡ (0, 1, 0). It has 97% of its kinetic energy on Ca. Ca moves furthest. So the crystal would probably distort at 0 K, unless zero-point motion prevents it. Heat can make such a structure stable, which harmonic phonons can't show. The interpolation between the waves goes down to 29i cm⁻¹, which may be its own error.", "The remaining notes are on the crystal's structure and ground state.", "In r²SCAN, a gap as narrow as this crystal's is often half the real one, or less."]}, "run_times": {"this_property": ["Our DFT code, r²SCAN single point (10 atoms, 384 k-points): 19 s on 4 vCPUs (AMD EPYC).", "Our DFT code, r²SCAN single point, 45 runs: from 11 s (10 atoms, 384 k-points) to 47 s (20 atoms, 192 k-points) on 16 vCPUs, summing to 25 min.", "Our DFT code, r²SCAN DFPT permittivity and Born charges with their ground state (10 atoms, 192 k-points, 2,592-point k-mesh for the density and further k-points of its own for the field's response): 2.2 min on 16 vCPUs (AMD EPYC).", "phonopy, phonon spectrum and thermal properties from given force constants (10 atoms): 3 s on 4 vCPUs (Intel Xeon).", "phonopy, phonon density of states from given force constants (10 atoms): 2 s on 4 vCPUs (AMD EPYC).", "Together these used 7.3 vCPU-hours."]}}